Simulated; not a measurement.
{"formula": "YInSnBr6", "space_group": "P312", "property": "refractive index and optical absorption", "method": {"name": "r²SCAN+rVV10 by independent particles, moved to HSE06's gap, without excitons, local fields, phonons or spin–orbit coupling", "program": "dft", "known_error": "In our tests on 54 crystals with direct gaps over 1.2 eV, it missed the refractive index measured below the gap by 3% on average, while Abbe numbers were about a quarter too high, and absorption near the edge was often only half the measured."}, "notes": ["The onsets share the error of HSE06's gap. In our tests on 31 oxides and halides of Zn, Cd, Ga, In, Ge, Sn or Sb, HSE06's gap was nearly always narrower than the measured one, by 0.55 eV on average.", "The remaining notes are on the crystal's structure and ground state.", "The gap of a halide in r²SCAN+rVV10 is typically 25 to 35% too narrow, by our tests.", "With spin–orbit coupling a gap in r²SCAN+rVV10 is usually too narrow, so it needn't be nearer the real one than the gap without."], "caution": "Some of these results are doubtful; see the notes after them.", "structure": {"cell": {"a": 7.464, "c": 6.734}, "sites": [["Y", "1a", 0, 0, 0], ["In", "1d", "1/3", "2/3", 0.5], ["Sn", "1e", "2/3", "1/3", 0], ["Br", "6l", 0.3166, 0.0241, 0.2416]], "relaxed_in": "r²SCAN+rVV10", "starting_structure": "a calculated one from the Alexandria database"}, "values": {"refractive_index_at_long_wavelengths": 2.1, "electronic_permittivity": 4.39, "refractive_index_at_589_nm": 2.21, "refractive_index_at_589_nm_by_polarisation": {"across c": 2.23, "along c": 2.17}, "birefringence_at_long_wavelengths": 0.05, "birefringence_at_589_nm": 0.059, "abbe_number": 12, "onset_of_direct_absorption_at_1_per_μm_eV": 3.57, "onset_above_band_gap_eV": 0.12, "onset_of_direct_absorption_at_10_per_μm_eV": 3.9, "direct_absorption_at_589_nm_per_μm": 0, "efficiency_of_an_ideal_solar_cell_0.5_μm_thick_by_direct_absorption_percent": 1.0}, "ground_state": {"method": "r²SCAN+rVV10", "program": "dft", "energy_above_hull_meV_per_atom": 37, "magnetic_order": "none"}, "notes_on_the_results": {"notes": ["Every transition is moved up by 0.44 eV, which makes the least direct gap 3.54 eV, as in HSE06. The band gap in HSE06 is 3.44 eV, and without phonons nothing is absorbed between the two.", "The transition across r²SCAN+rVV10's least direct gap, at Γ, is allowed: its Kane energy 2|p|²/m is 1.26 eV, as a mean over polarisations (0.00 across c and 3.8 along c).", "Some polarisation reaches 1 per μm at 3.54 eV, and at 3.72 eV all of them do, a spread of 0.18 eV. By axis, it is first reached at 3.72 eV across c and 3.54 eV along c.", "Up to 11 eV, the mean ε₂, smoothed by 0.1 eV, has peaks of 9.0 at 4.3 eV, 7.6 at 5.9 eV and 3.3 at 8.3 eV.", "Spin–orbit coupling, which is left out, narrows the least direct gap by 0.07 eV, and may move the onsets by as much."]}, "run_times": {"this_property": ["HSE06 single point with band energies (9 atoms, 3×3×3 k-mesh, bands at 6 k-points): 16 s on 16 vCPUs (AMD EPYC).", "r²SCAN+rVV10 single point with independent-particle optics (9 atoms, 80 k-points, 101 bands, k·p interpolation between the k-points): 32 s on 4 vCPUs (AMD EPYC).", "r²SCAN+rVV10 single point with independent-particle optics (9 atoms, 80 k-points, 1 k-point for the optics, 28 empty bands): 20 s on 4 vCPUs (AMD EPYC).", "Together these used 7.7 vCPU-minutes."]}}